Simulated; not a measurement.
{"formula": "Sr4Nb2O9", "space_group": "P6_3/m", "property": "infrared spectrum", "method": {"name": "r²SCAN, from the harmonic vibrations at Γ and the Born charges", "program": "dft", "known_error": "In our tests of r²SCAN on 200 measured infrared and Raman lines of 41 crystals, half of the frequencies were within 1.6% and nine in ten within 7%, soft ones worst, but no intensity was compared with a measurement."}, "notes": ["By symmetry, the optical modes are 7Ag + 6E1g + 8E2g, seen in Raman spectra alone; 7Au + 8E1u, seen in infrared spectra alone; and 7Bg + 8Bu + 7E2u, seen in neither.", "Only a few kinds of bond are examined in naming a mode's motion, so it may also stretch others.", "The lines are at their harmonic, transverse frequencies. Stability away from Γ wasn't calculated. Intensities are areas, averaged over directions and for a mole of the formula as it's written. A relative one has the largest as 100, and is null where symmetry forbids the line. Brackets give the direction of the field that is absorbed. Only the main shares of the kinetic energy are given.", "The remaining notes are on the crystal's structure and ground state.", "In a wide-gap oxide of Ti, V, Nb, Ta, Mo or W, the gap in r²SCAN is typically 0 to 15% below the measured edge of absorption, by our tests."], "structure": {"cell": {"a": 5.884, "c": 15.692}, "sites": [["Sr", "2a", 0, 0, 0.25], ["Sr", "2b", 0, 0, 0], ["Sr", "4f", "1/3", "2/3", 0.139], ["Nb", "4f", "1/3", "2/3", 0.6542], ["O", "6h", 0.448, 0.0375, 0.25], ["O", "12i", 0.0826, 0.3502, 0.6031]], "relaxed_in": "r²SCAN", "starting_structure": "a calculated one from the Alexandria database"}, "values": {"infrared_active_lines": 15, "strongest_line_cm-1": 644, "its_intensity_km_per_mol": 4750, "total_intensity_km_per_mol": 12251, "highest_polar_longitudinal_frequency_cm-1": 789, "lines": [{"frequency_cm-1": 48, "symmetry": "Au (∥ c)", "relative_intensity": 2, "raman_active": false, "kinetic_energy": "Sr 70%, O 15%"}, {"frequency_cm-1": 52, "symmetry": "E2g", "relative_intensity": null, "raman_active": true, "kinetic_energy": "Sr 43%, Nb 29%, O 28%"}, {"frequency_cm-1": 53, "symmetry": "E2u", "relative_intensity": null, "raman_active": false, "kinetic_energy": "Sr 41%, O 33%, Nb 26%", "motion": "turns Nb₂O₉ groups"}, {"frequency_cm-1": 61, "symmetry": "E1g", "relative_intensity": null, "raman_active": true, "kinetic_energy": "O 51%, Sr 27%, Nb 22%", "motion": "turns Nb₂O₉ groups"}, {"frequency_cm-1": 64, "symmetry": "Bg", "relative_intensity": null, "raman_active": false, "kinetic_energy": "Sr 82%"}, {"frequency_cm-1": 69, "symmetry": "Bg", "relative_intensity": null, "raman_active": false, "kinetic_energy": "Sr 85%"}, {"frequency_cm-1": 101, "symmetry": "Au (∥ c)", "relative_intensity": 0, "raman_active": false, "kinetic_energy": "Sr 85%"}, {"frequency_cm-1": 104, "symmetry": "E1u (⊥ c)", "relative_intensity": 11, "raman_active": false, "kinetic_energy": "O 56%, Sr 42%"}, {"frequency_cm-1": 109, "symmetry": "E2g", "relative_intensity": null, "raman_active": true, "kinetic_energy": "Sr 52%, O 47%"}, {"frequency_cm-1": 118, "symmetry": "E2u", "relative_intensity": null, "raman_active": false, "kinetic_energy": "Sr 47%, O 46%"}, {"frequency_cm-1": 121, "symmetry": "Bg", "relative_intensity": null, "raman_active": false, "kinetic_energy": "Nb 55%, Sr 29%, O 17%", "motion": "shifts Nb₂O₉ groups"}, {"frequency_cm-1": 132, "symmetry": "Ag", "relative_intensity": null, "raman_active": true, "kinetic_energy": "Sr 96%"}, {"frequency_cm-1": 138, "symmetry": "E1u (⊥ c)", "relative_intensity": 4, "raman_active": false, "kinetic_energy": "Sr 82%, O 16%"}, {"frequency_cm-1": 138, "symmetry": "Bu", "relative_intensity": null, "raman_active": false, "kinetic_energy": "Sr 95%"}, {"frequency_cm-1": 159, "symmetry": "Bu", "relative_intensity": null, "raman_active": false, "kinetic_energy": "Sr 72%, O 17%"}, {"frequency_cm-1": 162, "symmetry": "E1g", "relative_intensity": null, "raman_active": true, "kinetic_energy": "O 49%, Sr 39%"}, {"frequency_cm-1": 169, "symmetry": "E2u", "relative_intensity": null, "raman_active": false, "kinetic_energy": "Sr 77%, O 23%"}, {"frequency_cm-1": 174, "symmetry": "E2g", "relative_intensity": null, "raman_active": true, "kinetic_energy": "Sr 72%, O 26%"}, {"frequency_cm-1": 175, "symmetry": "E1u (⊥ c)", "relative_intensity": 2, "raman_active": false, "kinetic_energy": "Sr 87%"}, {"frequency_cm-1": 185, "symmetry": "Au (∥ c)", "relative_intensity": 7, "raman_active": false, "kinetic_energy": "Sr 82%, O 17%"}, {"frequency_cm-1": 196, "symmetry": "E1g", "relative_intensity": null, "raman_active": true, "kinetic_energy": "Nb 51%, Sr 33%, O 17%"}, {"frequency_cm-1": 203, "symmetry": "E2u", "relative_intensity": null, "raman_active": false, "kinetic_energy": "Nb 51%, Sr 32%, O 17%"}, {"frequency_cm-1": 212, "symmetry": "Bu", "relative_intensity": null, "raman_active": false, "kinetic_energy": "O 89%", "motion": "turns Nb₂O₉ groups"}, {"frequency_cm-1": 213, "symmetry": "E1u (⊥ c)", "relative_intensity": 29, "raman_active": false, "kinetic_energy": "O 49%, Sr 33%, Nb 18%"}, {"frequency_cm-1": 214, "symmetry": "E2g", "relative_intensity": null, "raman_active": true, "kinetic_energy": "O 52%, Sr 30%, Nb 18%"}, {"frequency_cm-1": 215, "symmetry": "Ag", "relative_intensity": null, "raman_active": true, "kinetic_energy": "O 84%, Nb 15%", "motion": "turns Nb₂O₉ groups"}, {"frequency_cm-1": 255, "symmetry": "Au (∥ c)", "relative_intensity": 2, "raman_active": false, "kinetic_energy": "O 70%, Nb 23%", "motion": "bends Nb₂O₉ groups"}, {"frequency_cm-1": 263, "symmetry": "Ag", "relative_intensity": null, "raman_active": true, "kinetic_energy": "O 59%, Nb 41%", "motion": "bends Nb₂O₉ groups"}, {"frequency_cm-1": 275, "symmetry": "Bg", "relative_intensity": null, "raman_active": false, "kinetic_energy": "O 91%", "motion": "bends Nb₂O₉ groups"}, {"frequency_cm-1": 279, "symmetry": "Bu", "relative_intensity": null, "raman_active": false, "kinetic_energy": "Nb 42%, O 40%, Sr 18%", "motion": "bends Nb₂O₉ groups"}, {"frequency_cm-1": 318, "symmetry": "E2g", "relative_intensity": null, "raman_active": true, "kinetic_energy": "O 75%, Nb 22%", "motion": "stretches Nb–O"}, {"frequency_cm-1": 319, "symmetry": "E1u (⊥ c)", "relative_intensity": 24, "raman_active": false, "kinetic_energy": "O 76%, Nb 21%", "motion": "stretches Nb–O"}, {"frequency_cm-1": 323, "symmetry": "Bu", "relative_intensity": null, "raman_active": false, "kinetic_energy": "O 78%, Nb 20%", "motion": "bends Nb₂O₉ groups"}, {"frequency_cm-1": 328, "symmetry": "Ag", "relative_intensity": null, "raman_active": true, "kinetic_energy": "O 86%", "motion": "bends Nb₂O₉ groups"}, {"frequency_cm-1": 334, "symmetry": "E2u", "relative_intensity": null, "raman_active": false, "kinetic_energy": "O 97%", "motion": "bends Nb₂O₉ groups"}, {"frequency_cm-1": 336, "symmetry": "Au (∥ c)", "relative_intensity": 18, "raman_active": false, "kinetic_energy": "O 86%", "motion": "bends Nb₂O₉ groups"}, {"frequency_cm-1": 344, "symmetry": "E1g", "relative_intensity": null, "raman_active": true, "kinetic_energy": "O 99%", "motion": "bends Nb₂O₉ groups"}, {"frequency_cm-1": 365, "symmetry": "E1u (⊥ c)", "relative_intensity": 21, "raman_active": false, "kinetic_energy": "O 86%", "motion": "bends Nb₂O₉ groups"}, {"frequency_cm-1": 370, "symmetry": "E2g", "relative_intensity": null, "raman_active": true, "kinetic_energy": "O 88%", "motion": "bends Nb₂O₉ groups"}, {"frequency_cm-1": 376, "symmetry": "Ag", "relative_intensity": null, "raman_active": true, "kinetic_energy": "O 79%, Nb 18%", "motion": "bends Nb₂O₉ groups"}, {"frequency_cm-1": 377, "symmetry": "Bg", "relative_intensity": null, "raman_active": false, "kinetic_energy": "O 94%", "motion": "bends Nb₂O₉ groups"}, {"frequency_cm-1": 382, "symmetry": "Bu", "relative_intensity": null, "raman_active": false, "kinetic_energy": "O 84%", "motion": "bends Nb₂O₉ groups"}, {"frequency_cm-1": 444, "symmetry": "E1u (⊥ c)", "relative_intensity": 2, "raman_active": false, "kinetic_energy": "O 99%", "motion": "bends Nb₂O₉ groups"}, {"frequency_cm-1": 445, "symmetry": "E2g", "relative_intensity": null, "raman_active": true, "kinetic_energy": "O 99%", "motion": "bends Nb₂O₉ groups"}, {"frequency_cm-1": 454, "symmetry": "E2u", "relative_intensity": null, "raman_active": false, "kinetic_energy": "O 98%", "motion": "stretches Nb–O antisymmetrically"}, {"frequency_cm-1": 455, "symmetry": "E1g", "relative_intensity": null, "raman_active": true, "kinetic_energy": "O 98%", "motion": "stretches Nb–O antisymmetrically"}, {"frequency_cm-1": 521, "symmetry": "Au (∥ c)", "relative_intensity": 26, "raman_active": false, "kinetic_energy": "O 88%", "motion": "stretches Nb–O"}, {"frequency_cm-1": 530, "symmetry": "Ag", "relative_intensity": null, "raman_active": true, "kinetic_energy": "O 94%", "motion": "stretches Nb–O symmetrically"}, {"frequency_cm-1": 530, "symmetry": "Bu", "relative_intensity": null, "raman_active": false, "kinetic_energy": "O 94%", "motion": "stretches Nb–O symmetrically"}, {"frequency_cm-1": 605, "symmetry": "Bg", "relative_intensity": null, "raman_active": false, "kinetic_energy": "O 87%", "motion": "stretches Nb–O"}, {"frequency_cm-1": 641, "symmetry": "E2u", "relative_intensity": null, "raman_active": false, "kinetic_energy": "O 86%", "motion": "stretches Nb–O antisymmetrically"}, {"frequency_cm-1": 644, "symmetry": "E1u (⊥ c)", "relative_intensity": 100, "raman_active": false, "kinetic_energy": "O 84%, Nb 16%", "motion": "stretches Nb–O antisymmetrically"}, {"frequency_cm-1": 648, "symmetry": "E1g", "relative_intensity": null, "raman_active": true, "kinetic_energy": "O 87%", "motion": "stretches Nb–O antisymmetrically"}, {"frequency_cm-1": 652, "symmetry": "E2g", "relative_intensity": null, "raman_active": true, "kinetic_energy": "O 84%, Nb 16%", "motion": "stretches Nb–O antisymmetrically"}, {"frequency_cm-1": 753, "symmetry": "Au (∥ c)", "relative_intensity": 11, "raman_active": false, "kinetic_energy": "O 99%", "motion": "stretches Nb–O symmetrically"}, {"frequency_cm-1": 794, "symmetry": "Bg", "relative_intensity": null, "raman_active": false, "kinetic_energy": "O 96%", "motion": "stretches Nb–O symmetrically"}, {"frequency_cm-1": 799, "symmetry": "Bu", "relative_intensity": null, "raman_active": false, "kinetic_energy": "O 95%", "motion": "stretches Nb–O symmetrically"}, {"frequency_cm-1": 803, "symmetry": "Ag", "relative_intensity": null, "raman_active": true, "kinetic_energy": "O 95%", "motion": "stretches Nb–O symmetrically"}]}, "ground_state": {"method": "r²SCAN", "program": "dft", "energy_above_hull_meV_per_atom": 0, "magnetic_order": "none"}, "notes_on_the_results": {"notes": ["The Born charges, as means over directions and each element's atoms, are 2.61 for Sr, 4.88 for Nb and −2.24 for O. A line's dipole needn't follow from the mean Born charges, since their principal values run from 1.63 to 3.66 for Sr and from −3.77 to −1.29 for O."]}, "run_times": {"this_property": ["r²SCAN DFPT Γ-point phonons, permittivity and Born charges with their ground state (30 atoms, 32 k-points, further k-points of its own for the field's response): 2.0 min on 16 vCPUs (AMD EPYC)."]}}